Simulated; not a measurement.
{"property": "adsorption energy", "adsorbate": "pyridine", "adsorbate_name": "pyridine", "adsorbate_formula": "C5H5N", "surface": "bare ZrN(100)", "series": ["Adsorption of pyridine on the bare (100) faces of cubic nitrides and carbides, changing the compound"], "definition": "The energy of the slab with one adsorbate, less those of the relaxed clean slab and the free adsorbate, so that a negative one means binding. It has no zero-point, thermal or spin–orbit term.", "method": "Plane-wave PAW DFT, with a dipole correction and Gaussian smearing of 0.2 eV, extrapolated to none. r²SCAN+rVV10 relaxed the slabs at a cutoff of 570 eV with a shifted 2×2 mesh, and their energies are single points with a Γ-centred 3×3 mesh. rev-vdW-DF2 and vdW-DF2 each relaxed the lowest structure and its references again, with no search of its own (so a looser form may be lower in it) and with the slab scaled to its own lattice, at 510 eV (570 for vdW-DF2). The free adsorbate is in a box, at Γ with 0.01 eV of smearing, relaxed from a conformer that the learned potential OrbMol chose. The DFT code's cutoffs are the middle of a smooth edge, and its single points have its search for lower electronic states. The slab's runs have no spin.", "slab": "The slab was cut from the bulk crystal, with 4 atomic layers. The lowest 2 are held at the bulk's places. Its cell has 52 Zr and 52 N, and one adsorbate on one side, which is 0.73 per nm².", "search": "The learned potential PET-MAD with D3 and another learned potential proposed poses from 240 starts and 64 further moves. DFT took a few steps in 9 trials, and went on to relax 3. The search was for the whole molecule, and didn't look for its reactions, whose products may lie much lower. Starts were put in contact, so a barrier may lie between the gas and a structure here.", "known_errors": "Against 5 measured energies of small molecules on RuO₂, IrO₂ and TiN, r²SCAN+rVV10 failed our check. It missed them by 0.47 eV on average (41% of their mean), mostly binding too strongly. The other methods' errors in the energies were 31% in rev-vdW-DF2, 17% in vdW-DF2 and 36% in RPBE. Against the RPA on its own structures, on Cu, Ru, Mo and TiN, r²SCAN+rVV10 bound molecules more strongly by 0.42 eV on average (44%, in 38 cases), and atoms and radicals by 0.45 eV (12%, in 17). rev-vdW-DF2 did so by 21% and 13%. In 70 random cases, two searches that were at least as thorough as this one differed by over 0.05 eV in five (by up to 1.2 eV, or about 50%), and in a sixth only one of them found a minimum with the molecule whole. So a lower structure is missed in a few per cent or more. In 25 cases, 1.3 to 2 times the area moved the energy by 0.02 eV on average (1%), and 0.19 at most. On ten metallic faces two more held layers moved CO's and O's energies by 0.06 eV on average (2%), and by 0.13 at most.", "adsorption_energy_eV": {"r²SCAN+rVV10": -2.32, "rev-vdW-DF2": -1.83, "vdW-DF2": -1.48}, "agreement": "The 3 functionals agree on the sign. They span 0.84 eV, or 36% of r²SCAN+rVV10's value.", "log10_of_the_desorption_rate_per_s": {"about": "Only an estimate, which takes the binding energy for the barrier. Its prefactor of 1e16 per second is assumed, and could be off by two or three powers of ten. Each 0.1 eV of error in the energy is about another, and r²SCAN+rVV10 mostly binds too strongly, so the true rate is probably higher, and may lie outside the range. A reaction may come first.", "150 °C": {"r²SCAN+rVV10": -12, "range_over_the_functionals": [-12, -2]}, "300 °C": {"r²SCAN+rVV10": -4, "range_over_the_functionals": [-4, 3]}}, "in_r²SCAN+rVV10": {"geometry": {"about": "A bond here is a distance within 0.4 Å of the sum of two covalent radii, or 0.3 Å with H.", "binding": "Its N is bonded to 1 Zr of the surface; 5 of its C are each bonded to 1 Zr of the surface.", "bonds_to_the_surface": {"adsorbate N (which had bonds to 2 C) to surface Zr (which had 5 N among its neighbours)": {"ang": [2.21], "bond_index_ICOBI": [0.61]}, "adsorbate C (which had bonds to 2 C and 1 H) to surface Zr (which had 5 N among its neighbours)": {"ang": [2.4, 2.83, 2.83], "bond_index_ICOBI": [0.52, 0.15, 0.15]}, "adsorbate C (which had bonds to 1 C, 1 H and 1 N) to surface Zr (which had 5 N among its neighbours)": {"ang": [2.79, 2.79], "bond_index_ICOBI": [0.15, 0.15]}}, "height_of_its_lowest_N_over_the_outermost_N_and_Zr_ang": 2.2, "its_most_changed_bonds_free_and_adsorbed_ang": {"C–C": [[1.388, 1.487], [1.388, 1.487], [1.389, 1.366], [1.389, 1.366]], "C–N": [[1.334, 1.409], [1.334, 1.409]], "C–H": [[1.083, 1.096], [1.083, 1.088], [1.083, 1.088], [1.086, 1.088]]}, "largest_move_in_the_slab_but_for_H_ang": {"N": 0.23}, "shortest_distance_to_its_periodic_images_ang": 7.27}, "parts_of_the_energy_eV": {"straining_the_slab": 0.91, "straining_the_adsorbate": 1.71, "joining_the_two_in_those_shapes": -4.94}, "rVV10's_term_within_the_whole_eV": -0.49, "bader_charges_e": {"net_on_the_adsorbate's_atoms": -1.32, "at_its_closest_bonds_before_and_after": {"adsorbate N (which had bonds to 2 C)": [-1.24, -1.25], "adsorbate C (which had bonds to 1 C, 1 H and 1 N)": [0.58, 0.26], "adsorbate C (which had bonds to 2 C and 1 H)": [-0.01, -0.3], "surface Zr (which had 5 N among its neighbours)": [1.99, 2.2]}}, "dipole_of_the_free_adsorbate_debye": 2.27, "work_function_clean_and_covered_eV": [2.29, 2.77], "d_band_centre_of_the_clean_site_from_the_fermi_level_eV": {"Zr": 1.4}, "structure": {"about": "In Å, from the slab's nearest atom, with z along the outward normal.", "cell_ang": [[11.67, 0.0, 0.0], [0.0, 11.67, 0.0], [0.0, 0.0, 28.0]], "adsorbate": ["C 3.69 0.74 2.25", "C 3.10 -0.61 2.43", "C 1.75 -0.84 2.33", "N 0.79 0.16 2.06", "C 1.30 1.45 2.33", "C 2.62 1.76 2.43", "H 4.54 0.91 2.93", "H 3.73 -1.43 2.78", "H 1.35 -1.82 2.55", "H 0.54 2.20 2.56", "H 2.89 2.75 2.78"], "nearest_atoms_of_the_slab": ["Zr 0.00 0.00 0.00", "Zr 4.47 0.90 -0.01", "Zr 1.80 2.68 -0.12", "Zr 2.69 -1.78 -0.12", "N 2.26 0.45 -0.31", "N 0.43 -2.25 -0.12", "N -0.47 2.25 -0.12", "N 4.95 -1.35 -0.11", "N 4.05 3.15 -0.12", "N 6.72 1.34 -0.08", "N -2.25 -0.45 -0.09", "N 3.14 -4.03 -0.06", "N 1.35 4.93 -0.06", "Zr -0.90 4.49 -0.22", "Zr 0.90 -4.50 -0.22"]}}, "as_the_other_functionals_relaxed_it": {"rev-vdW-DF2": {"lattice_longer_by_percent": 0.0, "bond_from_its_N_to_Zr_ang": 2.21}, "vdW-DF2": {"lattice_longer_by_percent": 2.4, "binding": "Its N is bonded to 1 Zr of the surface; 3 of its C are each bonded to 1 Zr of the surface.", "bond_from_its_N_to_Zr_ang": 2.25}}, "orbital_levels_from_the_vacuum_eV": {"about": "An empty level within 1.2 eV of the vacuum is left out.", "r²SCAN+rVV10": {"free_adsorbate": {"highest_filled": -6.22, "lowest_empty": -1.66}}}, "runs_below": "They are those on the slab with its adsorbate, and any that ran out of memory. The references' had like inputs, and are left out with their warnings. The first steps were stopped after six on purpose, which the DFT code can call a failure.", "run_times": ["relaxations with a learned potential, and not DFT (115 atoms): 29 s on one shared H100.", "search for poses with the learned potential PET-MAD-S 1.6.0 and D3 (115 atoms): 886 s on 16 vCPUs (AMD EPYC).", "r²SCAN+rVV10 first steps from several poses in the DFT code, 3 runs (115 atoms): 393 to 1,141 s each on 8 vCPUs (AMD EPYC, Intel Xeon).", "r²SCAN+rVV10 relaxation, 3 runs (115 atoms): 232 to 1,081 s each on 8 vCPUs (AMD EPYC, Intel Xeon).", "r²SCAN+rVV10 single point (115 atoms): 421 s on 16 vCPUs (AMD EPYC).", "rev-vdW-DF2 relaxation (115 atoms): 686 s on 8 vCPUs (Intel Xeon).", "rev-vdW-DF2 single point (115 atoms): 73 s on 16 vCPUs (AMD EPYC).", "vdW-DF2 relaxation (115 atoms): 412 s on 8 vCPUs (AMD EPYC).", "vdW-DF2 single point (115 atoms): 151 s on 16 vCPUs (Intel Xeon)."]}